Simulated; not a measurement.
{"fragment": "Ru(PhEt)(chd)", "formula": "RuC14H18", "covered_by": "H*, 8 in the cell, or 5.0 a nm²", "abbreviations": {"PhEt": "ethylbenzene, C8H10", "chd": "1,3-cyclohexadiene, C6H8"}, "face": "Ru(0001)", "about": "Part of a network of reactions for the thermal atomic layer deposition of Ru on itself. The slab was cut from the crystal at rev-vdW-DF2's lattice (a = 2.711, c = 4.276 Å), and is 6.4 Å thick, with its lowest 50% of atoms held. In rev-vdW-DF2's tests of this slab with Cl, CO and an adatom, a finer k-mesh than the energies' moved an energy of adsorption by up to 0.01 eV (0.5%), a wider cell (where the site was the same) by 0.01 eV (0.6%), and more held layers by 0.07 eV (3.3%), where the percentages are of those energies' mean size.", "method": "Plane-wave PAW DFT in our DFT code. rev-vdW-DF2 made the structures and vibrations, from starts that learned potentials proposed, and r²SCAN+rVV10, optB88-vdW and RPBE are single points on those structures. optB88-vdW is close kin to rev-vdW-DF2, so their agreement shows little. RPBE has no dispersion, so it binds large fragments too weakly, to the slab and to each other. A star marks what is adsorbed. Energies are electronic, with no zero-point energy unless they say so. PET-MAD ran with D3 dispersion. The slab is Ru100, with its lowest 50 atoms held, in a cell of 1.59 nm² by 27.5 Å, with a dipole correction. Its k-mesh is 2×2 shifted for structures and 3×3 shifted for energies, which are extrapolated from a Gaussian smearing of 0.2 eV. Each energy had a search for lower electronic states. rev-vdW-DF2's also tested for a magnet, and the other methods have spin only where it found one. In a bond or a structure the slab's atoms are marked (s) and the layer's (l), and z is from the slab's highest atom under the layer alone. Atoms count as bonded within 1.22 times the sum of their covalent radii plus 0.1 Å, and hollows of different stacking aren't told apart. Wavenumbers are with the slab held still, so by the reduced mass the stretch of a bond to one of its atoms is too low, by up to about half where that atom is much the lighter. The layer is held still too, so the stretch of a heavy atom's bond to one of its light atoms can be several times too low. The layer's copies are spectators, and whatever the equation names is added to them. Every structure has that same count, which stay whole on the slab but are arranged anew, and its energy is taken against the layer alone, as its own search arranged it, which needn't be the lowest way. What is added can squeeze the spectators into the rest of a small cell, which can cost more than on a wide face at this coverage. Only a metal atom that is added, bare or in a complex, may bond to spectators, and not if one of its ligands is their like. Any other bond to one counts as another species, and so as another step. Whether such a layer would form, or last at a process's temperature, isn't tested here.", "the_layer_alone_in_rev-vdW-DF2": {"copies_by_their_bonds": {"H to 3 Ru": 8}}, "known_errors": ["Against 9 binding energies of H, O and small molecules on Ru, Rh and Ir, derived from measurements, the mean absolute error was 0.33 eV (29% of the mean size) in rev-vdW-DF2, 0.49 (43%) in r²SCAN+rVV10, 0.33 (29%) in optB88-vdW and 0.29 (25%) in RPBE. In rev-vdW-DF2, all of them were too strong. RPBE's error is mostly that of NH₃ and two alkanes, which it binds too weakly or not at all. In rev-vdW-DF2, 7 differences between them of over 0.2 eV (0.61 on average) were 25% off, and 100% had the right sign. So rev-vdW-DF2 missed our pass mark (0.2 eV and 25%, with differences under 50% off and 85% right in sign). Trends between faces are barely tested. No measured case had a halogen, a precursor or a large ligand, or was on Mo or a compound.", "In all 26 whole reactions that were checked against tabulated enthalpies (of metal halides, carbonyls and RuO₄), all four methods put the way from the gaseous precursor to the film too far uphill, by a mean 1.6 to 1.9 eV a molecule (47% to 57% of the mean size). Their spread doesn't show this error, and how it's shared among the steps is unknown.", "That check is of clean faces. Among spectators only two values were checked, water's binding among O on Ru and CO's barrier to burning among O on Rh (with 0.44 of a layer, against the measured 0.5), and the mean absolute error was 0.18 eV (20% of the mean size) in rev-vdW-DF2, 0.33 (37%) in r²SCAN+rVV10, 0.18 (21%) in optB88-vdW and 0.27 (30%) in RPBE. These are too few for a pass.", "A lower arrangement may exist. A fragment that is no step's reactant has seldom had such a start.", "Of 161 random states and tops on covered faces, a search twice as long from another seed found one lower by over 0.1 eV for 29 (18%), by 1.12 eV at most, and only a higher one for 25. It found one for 1 of the 2 that had none.", "In 14 random cases with no spin in the narrower cells, VASP's r²SCAN+rVV10 gave the saddles' heights over their two ends within 0.008 eV of this program's on average (1.0% of their mean size), and 0.04 eV at worst."], "search": "The learned potential PET-MAD relaxed 56 starts, and then 32 changes to the lowest. The starts brought the free molecule down onto the layer or into a hole in it, or took its poses from the clean face, so a lower form may lie behind a barrier. Another learned potential relaxed the lowest again. DFT relaxed 6 of the proposed structures.", "reaction": "Ru(PhEt)(chd)(g) → Ru(PhEt)(chd)*", "its_energy_eV": {"covered": {"rev-vdW-DF2": -1.87, "r²SCAN+rVV10": -2.3, "optB88-vdW": -1.8, "RPBE": 0.47, "range": "2.77 eV, 172% of their mean size (0.50 eV without RPBE)", "signs": "differ, but only by RPBE's"}, "clean": {"rev-vdW-DF2": -1.94, "r²SCAN+rVV10": -2.39, "optB88-vdW": -1.85, "RPBE": 0.39}}, "rise_from_the_clean_face_eV": {"rev-vdW-DF2": 0.07, "r²SCAN+rVV10": 0.09, "optB88-vdW": 0.05, "RPBE": 0.08, "range": "0.04 eV, of values near zero (0.04 eV without RPBE)", "signs": "agree"}, "in_rev-vdW-DF2": {"bonded": "C to 1 Ru (×5)", "bonded_on_the_clean_face": "C to 1 Ru (×4)", "bonds_to_the_slab_Å": {"C10–Ru(s)": [2.29], "C12–Ru(s)": [2.52], "C14–Ru(s)": [2.22], "C16–Ru(s)": [2.51], "C18–Ru(s)": [2.28]}, "own_bonds_Å": {"C2–C6": 1.52, "Ru1–C9": 2.12, "C6–C9": 1.5, "Ru1–C10": 2.33, "C9–C10": 1.46, "Ru1–C12": 2.3, "C10–C12": 1.46, "Ru1–C14": 2.26, "C12–C14": 1.46, "Ru1–C16": 2.29, "C14–C16": 1.46, "Ru1–C18": 2.32, "C9–C18": 1.47, "C16–C18": 1.46, "Ru1–C20": 2.13, "Ru1–C22": 2.13, "C20–C22": 1.43, "Ru1–C24": 2.14, "C22–C24": 1.44, "C24–C26": 1.52, "C26–C29": 1.54, "Ru1–C32": 2.14, "C20–C32": 1.44, "C29–C32": 1.52}, "bader_charge_e": -0.05, "bader_charges_e": {"Ru1": 0.66, "C2": 0.02, "C6": 0.04, "C9": -0.07, "C10": -0.16, "C12": -0.17, "C14": -0.2, "C16": -0.17, "C18": -0.16, "C20": -0.1, "C22": -0.1, "C24": -0.1, "C26": 0.06, "C29": 0.06, "C32": -0.11}, "work_function_eV": {"the_layer_alone": 5.3, "with_it": 4.0}, "wavenumbers_cm-1": "35 42 56 62 68 82 97 114 123 139 160 186 207 225 259 274 299 371 391 400 404 434 443 472 501 515 536 555 569 613 691 714 721 782 799 805 818 829 848 862 865 870 882 892 918 939 945 966 984 994 1005 1030 1045 1051 1074 1089 1095 1124 1140 1164 1197 1222 1232 1239 1270 1288 1298 1311 1325 1345 1354 1358 1382 1385 1397 1410 1416 1435 1438 1445 1450 2526 2897 2910 2933 2942 2955 2973 2999 3010 3018 3019 3027 3028 3040 3057 3065 3080 3082", "to_the_nearest_spectators_Å": ["H13–H(l) 2.50", "H17–H(l) 2.53", "H5–H(l) 2.66"], "structure_Å": "Ru1 0.00 0.00 4.03; C2 3.82 0.73 3.59; H3 4.67 1.39 3.80; H4 3.51 0.25 4.53; H5 4.18 -0.04 2.90; C6 2.68 1.53 2.97; H7 2.41 2.41 3.59; H8 3.07 2.02 2.03; C9 1.42 0.78 2.66; C10 1.44 -0.64 2.31; H11 2.30 -1.23 2.62; C12 0.17 -1.34 2.16; H13 0.16 -2.42 2.34; C14 -1.11 -0.63 2.16; H15 -2.04 -1.15 2.42; C16 -1.05 0.83 2.17; H17 -1.98 1.39 2.35; C18 0.22 1.55 2.31; H19 0.18 2.59 2.62; C20 0.91 -0.30 5.93; H21 1.99 -0.37 6.05; C22 0.24 0.96 5.91; H23 0.79 1.89 6.01; C24 -1.16 0.89 5.59; H25 -1.66 1.84 5.37; C26 -2.04 -0.19 6.21; H27 -2.98 -0.25 5.64; H28 -2.31 0.11 7.24; C29 -1.32 -1.55 6.21; H30 -1.25 -1.97 7.23; H31 -1.89 -2.29 5.62; C32 0.08 -1.43 5.62; H33 0.59 -2.38 5.43; Ru(s) 1.40 -0.78 0.03; Ru(s) -1.34 -0.77 -0.04; Ru(s) 0.02 1.61 0.04; H(l) -1.37 -3.92 1.05; H(l) -4.06 0.80 1.04; H(l) 5.41 -1.53 1.06"}, "run_times": ["a search for a fragment's layers with the learned potential PET-MAD (138 atoms): 2,236 s on 16 vCPUs (AMD EPYC).", "anneals by molecular dynamics, and relaxations with a learned potential, and not DFT (108 atoms): 97 s on one shared H100.", "relaxations with a learned potential, and not DFT, 2 runs (108 to 141 atoms): 1 to 2 s each on one shared H100.", "rev-vdW-DF2 relaxation of a slab in our DFT code, 11 runs (108 to 141 atoms): 61 to 2,645 s each on 16 vCPUs (AMD EPYC, Intel Xeon).", "rev-vdW-DF2 single point on a slab in our DFT code, with a search for lower electronic states, 5 runs (108 to 141 atoms): 52 to 1,923 s each on 16 vCPUs (AMD EPYC, Intel Xeon).", "a search for a fragment's poses with the learned potential PET-MAD (133 atoms): 677 s on 16 vCPUs (AMD EPYC).", "a search for a fragment's poses among spectators with the learned potential PET-MAD (141 atoms): 427 s on 16 vCPUs (AMD EPYC).", "r²SCAN+rVV10 single point on a slab in our DFT code, with a search for lower electronic states, 2 runs (108 to 141 atoms): 416 to 1,398 s each on 16 vCPUs (AMD EPYC, Intel Xeon).", "optB88-vdW single point on a slab in our DFT code, with a search for lower electronic states, 2 runs (108 to 141 atoms): 87 to 280 s each on 16 vCPUs (AMD EPYC, Intel Xeon).", "RPBE single point on a slab in our DFT code, with a search for lower electronic states, 2 runs (108 to 141 atoms): 66 to 328 s each on 16 vCPUs (AMD EPYC, Intel Xeon).", "rev-vdW-DF2 force constants of an adsorbate by finite differences in our DFT code, 6 runs (141 atoms): 1,239 to 4,403 s each on 16 vCPUs (AMD EPYC, Intel Xeon)."]}